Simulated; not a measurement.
{"formula": "La2Pt4Zn3In", "space_group": "P-4m2", "property": "orbital make-up of the electronic states", "method": {"name": "r²SCAN, with Löwdin's projections of the states", "program": "our DFT code", "known_error": "In our tests on 61 crystals, our DFT code and VASP agreed within 0.05 eV on a centre and 1 point on a share nine times in ten, but another choice of orbitals often changes a share by 10 to 60% of itself, and typically moves a centre by 0.1 eV, or by 0.3 for an early metal's d and 0.7 for a metal's p."}, "notes": ["Our DFT code projects the states on free atoms' orbitals, made orthogonal by Löwdin's method, and our own script averages over energy, so counts and shares are approximate.", "A shell's centre is the mean energy of the middle 80% of its filled states, over all its element's atoms, and its marks are the means around their 10% and 90% points. Its count includes its share of the bonds, so a formally empty shell has one too.", "In our tests against measurement (in arXiv:1505.05245 and arXiv:2007.11150), r²SCAN put the d states of Zn and Cd 1.6 to 3.2 eV too high.", "Energies are from the Fermi level, and states are counted down to −12 eV, or −17 for La 5d, Zn 3d, In 5s and In 5p. A shell may have gaps between its marks, so its centre is a mean and needn't be a level. Weight in a distant band can pull a mark far out, and the centre too.", "Densities of states are of both spins, and are converged to about 5%, except beside narrow peaks and in dips. Those at the Fermi level are averaged over about 0.1 eV, so beside a steep edge they take in its tail.", "The rest of the states lies in shells that aren't named, such as most elements' outer s, or in no orbital, as between the atoms. Most metals' empty p shells aren't projected on, so their neighbours' counts and shares take in part of that weight.", "The d shell of La is wide enough to take in part of the neighbours' states, so its weight in the filled states and at the Fermi level can be too high.", "The f shell of La is empty in the free atom, so its count is mixed in from other states, and its weight in the filled states and at the Fermi level depends much on the projection.", "These states are calculated without spin–orbit coupling, which would split In 5p and Pt 5d."], "values": {"filled_shells": {"La 5d": {"electrons_per_atom": 2.1, "centre_eV": -2.91, "lower_mark_eV": -6.4, "upper_mark_eV": -0.3}, "La 4f": {"electrons_per_atom": 0.2, "centre_eV": -2.19, "lower_mark_eV": -4.8, "upper_mark_eV": -0.2}, "Pt 5d": {"electrons_per_atom": 9.2, "centre_eV": -3.36, "lower_mark_eV": -5.2, "upper_mark_eV": -2.1}, "Zn 3d": {"electrons_per_atom": 9.9, "centre_eV": -7.39, "lower_mark_eV": -7.6, "upper_mark_eV": -6.7}, "In 5s": {"electrons_per_atom": 1.3, "centre_eV": -6.03, "lower_mark_eV": -8.5, "upper_mark_eV": -1.3}, "In 5p": {"electrons_per_atom": 2.3, "centre_eV": -3.41, "lower_mark_eV": -6.7, "upper_mark_eV": -0.4}}, "states_at_the_fermi_level_per_eV_per_atom": 0.47, "mean_states_per_eV_per_atom_in_ranges_from_the_fermi_level": {"−1.5 to 0 eV": 0.36, "−0.3 to 0 eV": 0.43, "0 to 0.3 eV": 0.54, "0 to 1.5 eV": 0.62}, "shares_at_the_fermi_level_percent": {"La 5d": 32, "Pt 5d": 16, "In 5p": 14, "La 4f": 5, "In 5s": 2, "Zn 3d": 1, "the rest": 31}, "states_at_the_fermi_level_per_eV_per_atom_of_its_element": {"La 5d": 0.74, "La 4f": 0.11, "Pt 5d": 0.19, "Zn 3d": 0.011, "In 5s": 0.099, "In 5p": 0.64}}, "structure": {"cell": {"a": 4.247, "c": 11.074}, "sites": [["La", "2g", 0, 0.5, 0.2375], ["Pt", "1a", 0, 0, 0], ["Pt", "1b", 0.5, 0.5, 0], ["Pt", "2g", 0, 0.5, 0.6496], ["Zn", "1c", 0.5, 0.5, 0.5], ["Zn", "2g", 0, 0.5, 0.8753], ["In", "1d", 0, 0, 0.5]], "relaxed_in": "r²SCAN", "starting_structure": "a calculated one from the Alexandria database"}, "ground_state": {"method": "r²SCAN", "program": "our DFT code", "energy_above_hull_meV_per_atom": 41, "magnetic_order": "none"}, "notes_on_the_results": {"notes": ["Within 1.5 eV of the Fermi level the density of states, per eV and atom and averaged over about 0.1 eV, is highest (0.75) at +0.50 eV. Within 1.5 eV of the Fermi level it is lowest (0.20) at −1.10 eV."]}, "run_times": {"this_property": ["Our DFT code, r²SCAN single point with density of states (10 atoms, 324 k-points, 1,536-point k-mesh for the density of states): 40 s on 16 vCPUs (AMD EPYC)."]}}